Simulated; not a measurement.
{"step": "the O vacancy + H₂ → 2 H on its cations", "site": "a vacancy of O", "place": "2.0 Å into the amorphous Al₂O₃ from interface 1, amorphous InGaZnO₄ under amorphous Al₂O₃", "stack": "amorphous Al₂O₃ on amorphous InGaZnO₄", "series": ["the reactions of one O vacancy (at O122, a vacancy of O) in a stack of amorphous Al₂O₃ on amorphous InGaZnO₄, by the reagent", "the step the O vacancy + H₂ → 2 H on its cations, at the O vacancy of amorphous Al₂O₃ in a stack of amorphous Al₂O₃ on amorphous InGaZnO₄, by its depth at interface 1, amorphous InGaZnO₄ under amorphous Al₂O₃", "the O vacancy + H₂ → 2 H on its cations, at the vacancy that O122 leaves in a stack of amorphous Al₂O₃ on amorphous InGa₃Zn₂O₈, and in stacks made from the same glass, by the channel's share of In among In and Ga"], "model": "The clean cell has 270 atoms and is 11.0 × 11.0 Å in the plane. It repeats 14 Å of amorphous InGaZnO₄ and 11 Å of amorphous Al₂O₃, with no vacuum. The periodic stack has 14 Å of amorphous InGaZnO₄ and 11 Å of amorphous Al₂O₃, with two abrupt interfaces and no hydrogen. Both glasses were melted and quenched together, with walls to keep their cations from mixing, on the learned potential NEP89, and then annealed on the learned potential PET-MAD, while a restraint kept the layers from polarising along the normal. This one was chosen from 8 that r²SCAN relaxed, by their energies, gaps, built-in fields and odd coordinations. r²SCAN aged it by keeping whichever of 630 local disturbances lowered it, and relaxed its atoms and its period at a fixed area. The disorder of so small a cell leaves a built-in field of about 0.4 V/nm in the amorphous InGaZnO₄, in r²SCAN. It is one model of many possible local structures.", "method": "Plane-wave PAW DFT in our DFT code, with waves that fade out about a cutoff of 510 eV and end at 561, the one k-point (¼, ¼, ¼) and 0.01 eV of Gaussian smearing. A model of springs sketched routes for this step, with its possible partners and the sides from which they meet. A learned potential followed those, and proposed 3 routes. The meta-GGA r²SCAN took a single point at each one's top, and relaxed the ends of the lowest 1, with all atoms free in a fixed lattice. It ran a climbing-image nudged elastic band of five inner images on 1 of them. That path dipped under an end, so it was run again from the dip. The screened hybrid HSE06 then relaxed that route's ends and band again. The values in the double range-separated hybrid HISS are single points on HSE06's structures. The values in r²SCAN+rVV10 and the GGA RPBE are single points on r²SCAN's structures. The periodic images of each stage's fitted dipole are removed by this study's own model of layered dielectrics. Every functional's start, top and end were solved with a search for lower electronic states. This is one step at one site of one model, and another mechanism can be lower. The energies have no vibrations, tunnelling or temperature.", "known_errors": "Against 10 measured activation energies of H₂'s reaction with dangling bonds and of the H's loss, with zero-point terms, HSE06 was 0.35 eV off on average (16% of their size). That missed our marks, but beat predicting no change between like cases. The others' mean misses were: HISS 0.36 eV (17%), r²SCAN 0.39 eV (18%). At the Si and Ge of a channel, its barriers counted from H₂ in the gas were on average 0.33 eV too low (21%), and its energies to free an H atom 0.48 eV too high (18%). Some of the measured barriers count from H₂ dissolved in the oxide, which could move that first error by 0.1 eV (6%) either way. Those are all in Si, SiGe, SiC or SiO₂, and no other material's, passivant's or step's energy was checked. In 162 cases drawn at random, a wider search from another seed found a top over 0.1 eV lower in r²SCAN for 11, by up to 1.05 eV (65% of its barrier). In 124 cases, VASP's r²SCAN barrier on the same structures differed by 0.01 eV on average (0.9%). A site alone was relaxed once from the clean stack's structure, with no search for lower forms. ", "notes": ["The two paths differ in whether Ga6–O258 and Zn59–O84 change, so some of the functionals' spread may come from that.", "In HSE06, HISS, r²SCAN, r²SCAN+rVV10 and RPBE the start has two electrons in the stack's own bands, or on atoms further from the site. Its energy then may depend on this thin cell, so no barrier or reaction energy uses it."], "conventions": "The reaction energy is the end's less the start's. Each is this route's own local minimum, with the reactants or the products side by side, and their lowest form can lie well under it. Atoms keep their numbers in the clean stack, but for added ones and the site's own H, which follow those, and z runs across the layers. Each near atom is given in one periodic image, so a bond may cross the cell's edge. An IAO charge is an atom's charge in our DFT code's intrinsic atomic orbitals.", "bonds_in_HSE06": {"broken": ["Al146–O213", "H271–H272"], "formed": ["In25–H272", "In31–O106", "Al146–H271"]}, "reverse_barrier_eV": {"HSE06": 0.91, "HISS": 1.06}, "paths": {"HSE06": {"distance_along_it_angstrom": [0.0, 1.25, 2.56, 3.72, 4.77, 5.83, 6.9], "uncorrected_energy_eV": [0.0, 0.18, 0.68, 0.72, 0.17, -0.15, -0.19], "lengths_angstrom": {"In25–H272": [2.61, 2.65, 2.48, 1.96, 1.71, 1.87, 1.87], "In31–O106": [3.14, 3.06, 2.6, 2.34, 2.35, 2.45, 2.42], "Al146–O213": [2.14, 2.45, 2.66, 2.76, 2.65, 2.56, 2.53], "Al146–H271": [3.28, 3.26, 3.27, 2.86, 2.35, 1.73, 1.73], "Al178–H271": [2.76, 2.81, 2.92, 3.48, 3.84, 4.29, 4.29], "Al183–H271": [2.04, 2.07, 1.97, 1.72, 1.65, 1.91, 1.91], "H271–H272": [0.76, 0.76, 0.77, 0.95, 1.98, 2.13, 2.14]}}}, "rates": {"about": "Estimates as (kT/h) exp(−barrier/kT), with any zero-point term above, and with no entropy or tunnelling. They are for atoms that already lie as at that end, so the supply of a reactant isn't in them. A barrier under 0.15 eV has none, nor has a path with no top between its ends, or an end that is held or that lies over a dip. The isotope ratio is from the harmonic partition functions of the modes above. An error of 0.1 eV is a factor of 18 at 125 °C, and of 6 at 400 °C.", "reverse at 125 °C": {"log10_per_second": {"HSE06": 2.1, "HISS": 0.2}, "spread_in_decades": 3.3, "rate_over_that_with_D_for_every_moving_H": 1.4}, "reverse at 400 °C": {"log10_per_second": {"HSE06": 6.8, "HISS": 5.6}, "spread_in_decades": 2.0, "rate_over_that_with_D_for_every_moving_H": 1.1}}, "electrons_in_HSE06": {"gap of amorphous InGaZnO₄, eV": 2.62, "start": {"iao_charges": {"H271": 0.1, "H272": 0.01, "Al183": 1.38, "Al178": 1.33, "In25": 1.27}}, "top": {"iao_charges": {"H271": -0.11, "H272": 0.03, "Al183": 1.3, "Al178": 1.35, "In25": 0.77}, "localised orbitals over the valence edge of amorphous InGaZnO₄": [{"eV": 2.5, "spin": "both", "filling": 1.0, "largest_shares": {"In25": 0.26, "H272": 0.16, "H271": 0.13, "O106": 0.08}}]}, "end": {"iao_charges": {"H271": -0.28, "H272": -0.23, "Al183": 1.2, "Al178": 1.35, "In25": 1.2}, "localised orbitals over the valence edge of amorphous InGaZnO₄": [{"eV": 0.83, "spin": "both", "filling": 1.0, "largest_shares": {"H271": 0.33, "H272": 0.21, "O220": 0.06, "O205": 0.06}}]}}, "ends_in_HSE06": {"start": [{"atom": "H271", "bonds_angstrom": {"H272": 0.76}}, {"atom": "H272", "bonds_angstrom": {"H271": 0.76}}, {"atom": "Al183", "bonds_angstrom": {"O205": 1.698, "O199": 1.703, "O220": 1.711}, "bond_angles_degrees": [112.0, 115.6, 131.6]}, {"atom": "Al178", "bonds_angstrom": {"O264": 1.733, "O262": 1.761, "O101": 1.778, "O259": 1.795}, "bond_angles_degrees": [95.0, 99.9, 111.5, 111.9, 113.4, 125.5]}, {"atom": "In25", "bonds_angstrom": {"O106": 2.07, "O117": 2.073, "O225": 2.155, "O229": 2.163}, "bond_angles_degrees": [91.5, 91.5, 106.1, 111.2, 118.2, 135.0]}], "end": [{"atom": "H271", "bonds_angstrom": {"Al146": 1.733, "Al183": 1.909}, "bond_angles_degrees": [164.0]}, {"atom": "H272", "bonds_angstrom": {"Al183": 1.785, "In25": 1.868}, "bond_angles_degrees": [119.4]}, {"atom": "Al183", "bonds_angstrom": {"H272": 1.785, "O220": 1.788, "O205": 1.79, "O199": 1.794, "H271": 1.909}}, {"atom": "Al178", "bonds_angstrom": {"O264": 1.755, "O262": 1.755, "O101": 1.785, "O259": 1.82}, "bond_angles_degrees": [94.4, 99.3, 107.7, 113.8, 116.6, 125.6]}, {"atom": "In25", "bonds_angstrom": {"H272": 1.868, "O225": 2.142, "O106": 2.158, "O117": 2.165, "O229": 2.277}}]}, "near_atoms_in_HSE06_angstrom": {"start": {"H272": [-0.35, -0.26, 0.32], "H271": [-1.02, -0.47, 0.62], "In25": [1.26, 0.79, -1.45], "Al183": [-0.53, 0.95, 2.0], "O225": [1.12, -1.35, -1.29], "O205": [-0.36, 2.37, 1.1], "O229": [2.17, 1.47, 0.39], "Al146": [1.54, -2.46, 0.12], "O220": [0.96, 0.41, 2.65], "O115": [-0.16, -3.19, 0.26], "O199": [-1.92, 0.12, 2.56], "O262": [-2.79, -1.64, 0.74], "O106": [-0.56, 1.62, -2.0], "O101": [-3.3, 0.87, -0.74], "O264": [-2.31, -1.24, -2.08], "Al178": [-3.37, -0.91, -0.75], "O133": [3.27, -1.83, 0.21], "Al157": [-1.83, -3.19, 0.8], "O134": [1.12, 3.38, -1.29], "O213": [1.8, -2.3, 2.24], "Ga11": [-2.36, 1.36, -2.32], "Al167": [1.13, -1.15, 3.48], "O117": [1.86, 0.67, -3.43], "O204": [3.56, 2.03, -1.75], "O260": [-2.64, -3.78, -0.87], "Al168": [4.62, -0.95, -0.55], "Ga8": [3.67, 0.89, -3.17], "Al147": [-4.12, -2.13, 1.81], "In31": [0.95, 2.52, -4.6], "O259": [-4.88, -1.89, -0.83]}, "top, those over 0.1 Å from the start": {"H272": [0.0, 0.0, 0.0], "H271": [-0.28, -0.51, 0.75], "In25": [0.79, 0.62, -1.68], "Al183": [-0.45, 0.79, 1.86], "O225": [1.13, -1.63, -1.7], "O229": [2.31, 1.57, 0.58], "Al146": [1.53, -2.49, -0.23], "O220": [0.99, 0.53, 2.78], "O106": [-0.66, 1.9, -2.71], "O101": [-3.24, 0.95, -0.85], "O264": [-2.4, -1.25, -2.22], "O133": [3.15, -1.78, 0.2], "Al157": [-1.78, -3.08, 0.79], "O134": [1.0, 3.42, -1.28], "O213": [1.87, -2.23, 2.49], "Ga11": [-2.47, 1.57, -2.47], "Al167": [1.14, -1.04, 3.57], "O117": [1.72, 0.53, -3.77], "O204": [3.46, 1.98, -1.78], "Ga8": [3.47, 0.83, -3.17], "In31": [0.68, 2.67, -4.47], "O259": [-4.91, -1.81, -0.89]}, "end, those over 0.1 Å from the start": {"H272": [-0.54, 0.41, -0.25], "H271": [0.5, -1.01, 0.96], "In25": [0.9, 0.74, -1.39], "Al183": [-0.33, 0.61, 1.52], "O225": [1.05, -1.39, -1.54], "O205": [-0.26, 2.36, 1.11], "Al146": [1.31, -2.24, 0.04], "O220": [0.99, 0.53, 2.72], "O115": [-0.28, -3.19, 0.12], "O199": [-1.78, 0.11, 2.44], "O106": [-0.61, 1.79, -2.52], "O101": [-3.31, 0.92, -0.88], "O264": [-2.42, -1.26, -2.19], "O133": [3.14, -1.74, 0.22], "O134": [1.02, 3.38, -1.31], "O213": [1.9, -2.28, 2.51], "Ga11": [-2.44, 1.49, -2.45], "Al167": [1.15, -1.04, 3.51], "O117": [1.76, 0.68, -3.38], "O204": [3.62, 2.14, -1.81], "Al168": [4.56, -0.93, -0.47], "Ga8": [3.56, 0.88, -3.08], "In31": [0.77, 2.47, -4.39], "O259": [-4.93, -1.85, -0.91]}}, "run_times": ["r²SCAN relaxation in our DFT code (270 atoms): 71 s on 16 vCPUs (AMD EPYC).", "r²SCAN single point with a search for lower states in our DFT code, 5 runs (269 to 271 atoms): 135 to 334 s each on 16 vCPUs (AMD EPYC).", "sketches of the reaction's routes from a model of springs: 6 s on 2 vCPUs (AMD EPYC).", "searches for saddles and their ends with a learned potential, and not DFT (271 atoms): 80 s on one shared H100.", "r²SCAN single point in our DFT code, 3 runs (271 atoms): 63 to 83 s each on 16 vCPUs (AMD EPYC, Intel Xeon).", "r²SCAN relaxation of a reaction's end in our DFT code, 5 runs (269 to 271 atoms): 95 to 214 s each on 16 vCPUs (AMD EPYC, Intel Xeon).", "r²SCAN elastic band in our DFT code, 2 runs (271 atoms): 1,602 to 1,679 s each on 16 vCPUs (AMD EPYC).", "HSE06 relaxation in our DFT code (270 atoms): 19 s on one H200.", "HSE06 single point with a search for lower states in our DFT code, 3 runs (270 to 271 atoms): 35 to 46 s each on one H200.", "HSE06 relaxation of a reaction's end in our DFT code, 3 runs (269 to 271 atoms): 19 to 22 s each on one H200.", "HSE06 elastic band in our DFT code (271 atoms): 160 s on one H200.", "HSE06 single point with a search for lower states in our DFT code, 2 runs (269 to 271 atoms): 40 s each on one H100.", "HISS single point with a search for lower states in our DFT code, 2 runs (270 to 271 atoms): 62 to 63 s each on one H100.", "HISS single point with a search for lower states in our DFT code, 3 runs (269 to 271 atoms): 48 to 54 s each on one H200.", "RPBE single point with a search for lower states in our DFT code, 5 runs (269 to 271 atoms): 80 to 129 s each on 16 vCPUs (AMD EPYC).", "r²SCAN+rVV10 single point with a search for lower states in our DFT code, 5 runs (269 to 271 atoms): 106 to 333 s each on 16 vCPUs (AMD EPYC).", "r²SCAN displacements of hydrogen in our DFT code, 3 runs (271 atoms): 476 to 502 s each on 16 vCPUs (AMD EPYC)."]}